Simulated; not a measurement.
{"material": "amorphous Hf₀.₅Y₀.₅O₁.₀₇N₀.₄₆ on GaN", "family": "amorphous insulators on GaN and silicon carbide", "design": {"channel": "GaN", "host": "Y", "guest": "Hf", "share": 0.5, "nitrogen": 0.3}, "what": "one cell of amorphous Hf₀.₅Y₀.₅O₁.₀₇N₀.₄₆", "formula": "Hf20Y20N18O43", "method": "Quenched from the melt with the learned potential PET-MAD, which also gave the vibrations, and relaxed with its cell in r²SCAN (our DFT code). The gap with vibrations is from one snapshot, so its difference from the gap at rest is noisy. A gap is at Γ. It passes over one filled level for every 20 anions, and up to as many empty ones that are spread over fewer than ten atoms. The optical permittivity is from r²SCAN in VASP.", "check_against_measurements": {"summary": "Barriers for holes were compared with 18 photoemission values from three groups, mostly of simple oxides on GaN. A change of insulator within one group's values was 0.63 eV off, against 1.03 eV for predicting no change, but among the metal oxides alone it was hardly better than predicting no change. Barriers for electrons failed the same check (1.6 eV off, no better than no change), and oxynitrides, the interface's own dipole and the other properties are unchecked.", "properties": {"barrier for holes": {"bar": "missed, with an error in a change of 0.63 eV, where 0.5 was allowed and predicting no change gives 1.03", "least_change_taken_as_resolved": "0.65 eV"}}, "failed": {"barrier for electrons": "an error in a change of 1.63 eV, against a bar of 0.50 and 1.60 for predicting no change"}}, "known_limit": "Against 12 measured cases on GaN and SiC, ten of this method's conduction edges were within about 0.8 eV, as often high as low. MgO's was about 3 eV too low, and that of an oxide of Al and Ti 1.5 eV too high. So a change in the barrier for electrons between insulators was no better than predicting none.", "caveats": ["By our own rule, a cell is partly crystallised if its cations' strongest Bragg peak is over half a perfect crystal's. Glassy ones have 0.15 to 0.4 of it, and some lie between.", "The hybrid's gaps of these glasses can miss those of real films by about 2 eV either way. Silica's is 9.9 eV against a measured 8.9 (Afanas'ev and Stesmans, 2000), and MgO's barriers on GaN are 2.3 eV for holes and 0.1 for electrons, against a measured 1.2 and 2.8 (Supardan and colleagues, 2019)."], "quench_ps": 13.8, "partly_crystallised": false, "density_g_cm3": 7.147, "optical_permittivity_zz": 4.732, "gap_ev": {"r2scan": 2.963, "hse06": 3.719, "dielectric_dependent_pbe0": 4.161, "dielectric_dependent_pbe0_with_vibrations": 3.937}, "cations": {"Hf": {"anions_around": 5.7, "median_bond_angstrom": 2.116}, "Y": {"anions_around": 6.5, "median_bond_angstrom": 2.337}}, "largest_force_left_ev_angstrom": 0.054, "structure_from_learned_potential": {"lattice_angstrom": [[11.336, 0.0, 0.0], [0.0, 11.336, 0.0], [0.0, 0.0, 11.336]], "sites_fractional": [["Hf", 0.5299, 0.8844, 0.3687], ["Hf", 0.6679, 0.6452, 0.4264], ["O", 0.6989, 0.2312, 0.8957], ["Y", 0.8587, 0.8549, 0.5964], ["Y", 0.0823, 0.6885, 0.701], ["N", 0.505, 0.7736, 0.5038], ["O", 0.7934, 0.5131, 0.9181], ["Y", 0.2745, 0.84, 0.1968], ["O", 0.9676, 0.5278, 0.6749], ["O", 0.5249, 0.6636, 0.012], ["Hf", 0.4291, 0.5984, 0.1575], ["N", 0.3882, 0.9837, 0.3444], ["O", 0.2157, 0.0578, 0.8434], ["Y", 0.143, 0.5137, 0.2395], ["Y", 0.273, 0.9391, 0.6878], ["Hf", 0.3518, 0.6729, 0.4448], ["Y", 0.804, 0.1087, 0.9991], ["Y", 0.5293, 0.2797, 0.0016], ["O", 0.1852, 0.215, 0.4216], ["N", 0.2757, 0.6491, 0.0769], ["Hf", 0.5819, 0.021, 0.7918], ["O", 0.5262, 0.5442, 0.4708], ["O", 0.9925, 0.7368, 0.5165], ["O", 0.4514, 0.6484, 0.7427], ["N", 0.0069, 0.3172, 0.9051], ["Y", 0.335, 0.0531, 0.0007], ["O", 0.817, 0.5606, 0.3867], ["N", 0.6262, 0.157, 0.6439], ["Hf", 0.7365, 0.1686, 0.4954], ["O", 0.687, 0.2154, 0.133], ["Y", 0.3195, 0.2297, 0.786], ["Y", 0.2068, 0.3778, 0.5171], ["N", 0.0769, 0.9505, 0.6139], ["Hf", 0.655, 0.3042, 0.7442], ["Y", 0.3812, 0.7413, 0.8973], ["O", 0.673, 0.6947, 0.8165], ["O", 0.8686, 0.9845, 0.867], ["O", 0.8783, 0.2671, 0.4334], ["N", 0.072, 0.5569, 0.8823], ["Y", 0.4348, 0.4826, 0.6549], ["Y", 0.4565, 0.1501, 0.5102], ["O", 0.6987, 0.9004, 0.7111], ["O", 0.7264, 0.8176, 0.3966], ["O", 0.2457, 0.3962, 0.7208], ["Hf", 0.6689, 0.5487, 0.071], ["O", 0.4123, 0.3362, 0.5243], ["N", 0.0137, 0.6091, 0.1228], ["N", 0.7419, 0.4298, 0.6572], ["O", 0.643, 0.9626, 0.221], ["O", 0.0483, 0.3043, 0.6143], ["Hf", 0.5725, 0.1346, 0.2456], ["O", 0.7292, 0.6834, 0.5969], ["Hf", 0.0404, 0.9944, 0.1701], ["Y", 0.036, 0.1228, 0.512], ["O", 0.467, 0.1323, 0.8695], ["N", 0.1982, 0.0981, 0.1415], ["Hf", 0.8033, 0.9623, 0.3233], ["O", 0.4442, 0.7548, 0.2606], ["N", 0.5267, 0.4442, 0.12], ["Hf", 0.954, 0.4673, 0.0124], ["O", 0.2866, 0.5575, 0.5532], ["O", 0.1962, 0.7901, 0.8317], ["N", 0.6506, 0.6442, 0.2259], ["O", 0.3454, 0.5221, 0.3039], ["O", 0.0772, 0.4703, 0.4098], ["O", 0.8104, 0.4596, 0.1402], ["O", 0.6544, 0.2672, 0.3604], ["Hf", 0.0716, 0.4083, 0.7718], ["Y", 0.0559, 0.954, 0.8741], ["Hf", 0.1172, 0.6893, 0.0014], ["Y", 0.5938, 0.8298, 0.089], ["O", 0.0008, 0.0947, 0.018], ["N", 0.4618, 0.893, 0.766], ["O", 0.9249, 0.861, 0.254], ["O", 0.655, 0.9627, 0.948], ["N", 0.1042, 0.8669, 0.0598], ["N", 0.0405, 0.3557, 0.1485], ["O", 0.4025, 0.8776, 0.0437], ["O", 0.6156, 0.0515, 0.4172], ["N", 0.9144, 0.755, 0.7766], ["Hf", 0.5681, 0.7668, 0.6786], ["Hf", 0.1172, 0.8447, 0.4611], ["Hf", 0.1132, 0.2401, 0.0333], ["Y", 0.4963, 0.3971, 0.3467], ["N", 0.1209, 0.9867, 0.3426], ["O", 0.2819, 0.263, 0.9728], ["O", 0.4248, 0.2168, 0.321], ["O", 0.2093, 0.7242, 0.3413], ["N", 0.8511, 0.0308, 0.4828], ["O", 0.7735, 0.7554, 0.0419], ["Hf", 0.8, 0.58, 0.7488], ["Hf", 0.7838, 0.8261, 0.8757], ["O", 0.4705, 0.1336, 0.1077], ["Hf", 0.2598, 0.1082, 0.3057], ["Y", 0.9119, 0.4437, 0.5097], ["Y", 0.845, 0.2966, 0.2393], ["Y", 0.8592, 0.679, 0.2224], ["O", 0.2571, 0.7901, 0.5564], ["O", 0.326, 0.1112, 0.6315], ["O", 0.8732, 0.091, 0.2102], ["O", 0.4964, 0.3597, 0.7985]]}, "structure_after_r2scan": {"lattice_angstrom": [[11.197, -0.072, 0.165], [-0.072, 11.462, 0.1], [0.165, 0.1, 11.388]], "sites_fractional": [["Hf", 0.5264, 0.8867, 0.3674], ["Hf", 0.6642, 0.6433, 0.4294], ["O", 0.6973, 0.225, 0.8884], ["Y", 0.8735, 0.8633, 0.6102], ["Y", 0.0917, 0.6867, 0.7025], ["N", 0.5024, 0.7752, 0.5048], ["O", 0.7968, 0.517, 0.9171], ["Y", 0.2759, 0.8407, 0.1982], ["O", 0.9698, 0.531, 0.6752], ["O", 0.5264, 0.6679, 0.0188], ["Hf", 0.4299, 0.5982, 0.1628], ["N", 0.3849, 0.9856, 0.3381], ["O", 0.217, 0.0564, 0.8409], ["Y", 0.1422, 0.5124, 0.2358], ["Y", 0.2769, 0.936, 0.6889], ["Hf", 0.3491, 0.6704, 0.4555], ["Y", 0.8026, 0.1098, 0.9972], ["Y", 0.5126, 0.2822, 0.9952], ["O", 0.1921, 0.2148, 0.4232], ["N", 0.2735, 0.6519, 0.0847], ["Hf", 0.5852, 0.0198, 0.7919], ["O", 0.5164, 0.5479, 0.4802], ["O", 0.9934, 0.7434, 0.5192], ["O", 0.4526, 0.6477, 0.7428], ["N", 0.0058, 0.3193, 0.9061], ["Y", 0.3317, 0.0492, 0.9982], ["O", 0.8184, 0.5631, 0.3914], ["N", 0.6279, 0.1581, 0.6402], ["Hf", 0.7374, 0.161, 0.4908], ["O", 0.6904, 0.2182, 0.129], ["Y", 0.3203, 0.2223, 0.7795], ["Y", 0.2081, 0.3788, 0.5132], ["N", 0.0762, 0.9538, 0.6142], ["Hf", 0.6563, 0.3026, 0.7406], ["Y", 0.3862, 0.7399, 0.8998], ["O", 0.6721, 0.6952, 0.8176], ["O", 0.8692, 0.9802, 0.871], ["O", 0.8807, 0.2651, 0.4359], ["N", 0.0797, 0.5574, 0.8818], ["Y", 0.4295, 0.4819, 0.6601], ["Y", 0.4563, 0.1581, 0.5033], ["O", 0.7031, 0.9008, 0.7154], ["O", 0.7124, 0.8077, 0.3662], ["O", 0.2469, 0.3881, 0.7203], ["Hf", 0.6665, 0.5434, 0.0743], ["O", 0.4148, 0.3395, 0.5243], ["N", 0.0108, 0.608, 0.1237], ["N", 0.7408, 0.4362, 0.6579], ["O", 0.6437, 0.9696, 0.2158], ["O", 0.0465, 0.3086, 0.6137], ["Hf", 0.572, 0.1378, 0.2391], ["O", 0.7301, 0.6912, 0.5955], ["Hf", 0.0413, 0.9964, 0.1691], ["Y", 0.0366, 0.1242, 0.5091], ["O", 0.4658, 0.1277, 0.8665], ["N", 0.1971, 0.1034, 0.1395], ["Hf", 0.8022, 0.9587, 0.3208], ["O", 0.455, 0.7656, 0.251], ["N", 0.5156, 0.4427, 0.11], ["Hf", 0.9557, 0.467, 0.0122], ["O", 0.2748, 0.559, 0.5663], ["O", 0.1984, 0.7911, 0.8337], ["N", 0.6335, 0.6057, 0.2417], ["O", 0.3451, 0.5236, 0.3121], ["O", 0.0784, 0.4687, 0.4073], ["O", 0.8088, 0.4549, 0.1378], ["O", 0.6576, 0.2659, 0.3579], ["Hf", 0.0727, 0.4105, 0.7706], ["Y", 0.057, 0.9498, 0.8773], ["Hf", 0.1188, 0.6912, 0.0032], ["Y", 0.5864, 0.8372, 0.0915], ["O", 0.0015, 0.095, 0.0163], ["N", 0.4642, 0.8914, 0.7676], ["O", 0.9253, 0.8599, 0.2512], ["O", 0.6529, 0.9609, 0.9486], ["N", 0.1098, 0.8694, 0.0608], ["N", 0.0429, 0.3556, 0.1461], ["O", 0.4013, 0.8783, 0.0392], ["O", 0.6144, 0.0506, 0.4129], ["N", 0.9183, 0.7552, 0.7842], ["Hf", 0.5712, 0.7679, 0.677], ["Hf", 0.1209, 0.8499, 0.464], ["Hf", 0.1151, 0.2412, 0.0315], ["Y", 0.5075, 0.4054, 0.3448], ["N", 0.1192, 0.9905, 0.3417], ["O", 0.288, 0.2626, 0.9678], ["O", 0.4271, 0.2252, 0.3161], ["O", 0.2167, 0.7314, 0.3495], ["N", 0.8502, 0.0234, 0.4802], ["O", 0.7639, 0.7476, 0.0513], ["Hf", 0.7996, 0.5825, 0.7482], ["Hf", 0.7819, 0.8214, 0.881], ["O", 0.4666, 0.1322, 0.1059], ["Hf", 0.2616, 0.1117, 0.3012], ["Y", 0.911, 0.443, 0.5131], ["Y", 0.8457, 0.2951, 0.24], ["Y", 0.8542, 0.6785, 0.2239], ["O", 0.2523, 0.7864, 0.5667], ["O", 0.3309, 0.1062, 0.6285], ["O", 0.8725, 0.0914, 0.2135], ["O", 0.4951, 0.3543, 0.7949]]}, "run_times": ["r²SCAN and HSE06 on the channel's crystal in our DFT code (4 atoms): 11 s on 16 vCPUs (Intel Xeon).", "melt, quench and vibrations of the glass with PET-MAD, 6 runs (101 atoms): 1,711 to 2,421 s each on 4 vCPUs (AMD EPYC).", "r²SCAN relaxation of the glass in our DFT code, 6 runs (101 atoms): 161 to 929 s each on 16 vCPUs (AMD EPYC, Intel Xeon).", "levels of the glass in our DFT code, once with HSE06 and twice with dielectric-dependent PBE0, 6 runs (101 atoms): 604 to 1,437 s each on 16 vCPUs (AMD EPYC, Intel Xeon).", "melt and quench of the insulator on the channel with PET-MAD, 10 runs (282 atoms): 1,095 to 2,235 s each on 16 vCPUs (AMD EPYC, Intel Xeon).", "r²SCAN relaxation of the stack in our DFT code, 10 runs (372 atoms): 443 to 841 s each on 16 vCPUs (AMD EPYC, Intel Xeon)."]}